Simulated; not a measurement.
{"formula": "CoCrSe2", "space_group": "Pmm2", "property": "orbital make-up of the electronic states", "method": {"name": "r²SCAN+rVV10, with Löwdin's projections of the states", "program": "our DFT code", "known_error": "In our tests on 61 crystals, our DFT code and VASP agreed within 0.05 eV on a centre and 1 point on a share nine times in ten, but another choice of orbitals often changes a share by 10 to 60% of itself, and typically moves a centre by 0.1 eV, or by 0.3 for an early metal's d and 0.7 for a metal's p."}, "notes": ["Our DFT code projects the states on free atoms' orbitals, made orthogonal by Löwdin's method, and our own script averages over energy, so counts and shares are approximate.", "A shell's centre is the mean energy of the middle 80% of its filled states, over all its element's atoms, and its marks are the means around their 10% and 90% points. Its count includes its share of the bonds, so a formally empty shell has one too.", "Energies are from the Fermi level, and states are counted down to −12 eV, or −17 for Cr 3d and Se 4p. A shell may have gaps between its marks, so its centre is a mean and needn't be a level. Weight in a distant band can pull a mark far out, and the centre too.", "Densities of states are of both spins, and are converged to about 5%, except beside narrow peaks and in dips. Those at the Fermi level are averaged over about 0.1 eV, so beside a steep edge they take in its tail.", "The rest of the states lies in shells that aren't named, such as most elements' outer s, or in no orbital, as between the atoms. Most metals' empty p shells aren't projected on, so their neighbours' counts and shares take in part of that weight.", "These states are calculated without spin–orbit coupling, which would split Se 4p.", "The remaining notes are on the crystal's structure and ground state.", "Without a U, r²SCAN+rVV10 can turn an insulating sulfide or selenide with moments into a metal, as r²SCAN did GaV₄S₈ in our tests, though most such metals had no gap in HSE06 either.", "r²SCAN+rVV10 can give a metal moments that are too large, or that the real one lacks, and can choose the wrong order.", "r²SCAN puts the magnetic metals Cr, Fe and Co too low in energy beside many of their compounds, so this crystal's energy above the hull may be too high."], "structure": {"cell": {"a": 3.852, "b": 3.874, "c": 5.521}, "sites": [["Co", "1a", 0, 0, 0], ["Cr", "1d", 0.5, 0.5, 0.0043], ["Se", "1b", 0, 0.5, 0.7425], ["Se", "1c", 0.5, 0, 0.264]], "relaxed_in": "r²SCAN+rVV10", "starting_structure": "a calculated one from the Alexandria database"}, "values": {"filled_shells": {"Co 3d": {"electrons_per_atom": 7.7, "centre_eV": -2.46, "lower_mark_eV": -4.6, "upper_mark_eV": -0.7}, "Cr 3d": {"electrons_per_atom": 5.0, "centre_eV": -2.42, "lower_mark_eV": -5.1, "upper_mark_eV": -0.7}, "Se 4p": {"electrons_per_atom": 4.5, "centre_eV": -4.0, "lower_mark_eV": -5.6, "upper_mark_eV": -1.6}}, "states_at_the_fermi_level_per_eV_per_atom": 0.29, "mean_states_per_eV_per_atom_in_ranges_from_the_fermi_level": {"−1.5 to 0 eV": 0.81, "−0.3 to 0 eV": 0.4, "0 to 0.3 eV": 0.28, "0 to 1.5 eV": 0.62}, "shares_at_the_fermi_level_percent": {"Co 3d": 59, "Cr 3d": 26, "Se 4p": 11, "the rest": 4}, "states_at_the_fermi_level_per_eV_per_atom_of_its_element": {"Co 3d": 0.67, "Cr 3d": 0.3, "Se 4p": 0.062}}, "ground_state": {"method": "r²SCAN+rVV10", "program": "our DFT code", "energy_above_hull_meV_per_atom": 179, "magnetic_order": "antiferromagnetic"}, "notes_on_the_results": {"notes": ["Within 1.5 eV of the Fermi level the density of states, per eV and atom and averaged over about 0.1 eV, is highest (1.32) at −0.90 eV. It stays above half of that from −2.83 to −0.73 eV, which reaches beyond those 1.5 eV. Within 1.5 eV of the Fermi level it is lowest (0.25) at +0.35 eV.", "The remaining notes are on the crystal's structure and ground state.", "The crystal's structure is within 0.1 Å of space group P-4m2.", "The crystal's relaxation began in space group Pm with 4 atoms in the primitive cell, and ended within 0.03 Å of the higher symmetry of space group Pmm2."]}, "run_times": {"this_property": ["Our DFT code, r²SCAN+rVV10 single point with density of states (8 atoms, 324 k-points, 1,734-point k-mesh for the density of states, spin-polarised): 74 s on 16 vCPUs (AMD EPYC)."]}}